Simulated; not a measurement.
{"formula": "Sc5TiAl6", "space_group": "Immm", "property": "orbital make-up of the electronic states", "method": {"name": "r²SCAN, with Löwdin's projections of the states", "program": "our DFT code", "known_error": "In our tests on 61 crystals, our DFT code and VASP agreed within 0.05 eV on a centre and 1 point on a share nine times in ten, but another choice of orbitals often changes a share by 10 to 60% of itself, and typically moves a centre by 0.1 eV, or by 0.3 for an early metal's d and 0.7 for a metal's p."}, "notes": ["Our DFT code projects the states on free atoms' orbitals, made orthogonal by Löwdin's method, and our own script averages over energy, so counts and shares are approximate.", "A shell's centre is the mean energy of the middle 80% of its filled states, over all its element's atoms, and its marks are the means around their 10% and 90% points. Its count includes its share of the bonds, so a formally empty shell has one too.", "Energies are from the Fermi level, and states are counted down to −17 eV. A shell may have gaps between its marks, so its centre is a mean and needn't be a level. Weight in a distant band can pull a mark far out, and the centre too.", "Densities of states are of both spins, and are converged to about 5%, except beside narrow peaks and in dips. Those at the Fermi level are averaged over about 0.1 eV, so beside a steep edge they take in its tail.", "The rest of the states lies in shells that aren't named, such as most elements' outer s, or in no orbital, as between the atoms. Most metals' empty p shells aren't projected on, so their neighbours' counts and shares take in part of that weight.", "The d shell of Sc is wide enough to take in part of the neighbours' states, so its weight in the filled states and at the Fermi level can be too high.", "The remaining notes are on the crystal's structure and ground state.", "r²SCAN can give a metal moments that are too large, or that the real one lacks, and can choose the wrong order."], "values": {"filled_shells": {"Sc 3d": {"electrons_per_atom": 2.0, "centre_eV": -1.96, "lower_mark_eV": -5.0, "upper_mark_eV": -0.4}, "Ti 3d": {"electrons_per_atom": 3.0, "centre_eV": -1.63, "lower_mark_eV": -4.3, "upper_mark_eV": -0.3}, "Al 3p": {"electrons_per_atom": 2.4, "centre_eV": -2.89, "lower_mark_eV": -6.1, "upper_mark_eV": -1.1}}, "states_at_the_fermi_level_per_eV_per_atom": 0.44, "mean_states_per_eV_per_atom_in_ranges_from_the_fermi_level": {"−1.5 to 0 eV": 0.49, "−0.3 to 0 eV": 0.39, "0 to 0.3 eV": 0.59, "0 to 1.5 eV": 1.1}, "shares_at_the_fermi_level_percent": {"Sc 3d": 57, "Ti 3d": 20, "Al 3p": 11, "the rest": 12}, "states_at_the_fermi_level_per_eV_per_atom_of_its_element": {"Sc 3d": 0.6, "Ti 3d": 1.02, "Al 3p": 0.098}}, "structure": {"cell": {"a": 4.766, "b": 6.572, "c": 14.259}, "sites": [["Sc", "2a", 0, 0, 0], ["Sc", "4i", 0, 0, 0.3291], ["Sc", "4j", 0.5, 0, 0.1642], ["Ti", "2d", 0.5, 0, 0.5], ["Al", "4h", 0, 0.2292, 0.5], ["Al", "8l", 0, 0.2596, 0.1627]], "relaxed_in": "r²SCAN", "starting_structure": "a calculated one from the Alexandria database"}, "ground_state": {"method": "r²SCAN", "program": "our DFT code", "energy_above_hull_meV_per_atom": 43, "magnetic_order": "antiferromagnetic"}, "notes_on_the_results": {"notes": ["Within 1.5 eV of the Fermi level the density of states, per eV and atom and averaged over about 0.1 eV, is highest (1.41) at the upper end of that range. Within 1.5 eV of the Fermi level it is lowest (0.36) at −0.15 eV."]}, "run_times": {"this_property": ["Our DFT code, r²SCAN single point with density of states (24 atoms, 8×8×8 k-mesh, 15×15×15 k-mesh for the density of states, spin-polarised): 7.6 min on 16 vCPUs (AMD EPYC)."]}}